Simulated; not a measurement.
{"formula": "InSbO4", "space_group": "P2_1/c", "property": "point defect", "of": {"defect": "O vacancy", "site": ["O", "4e", 0.1712, 0.1714, 0.3686]}, "method": {"name": "r²SCAN supercell at one k-point, searched from several starting structures in PBEsol, corrected for its size, and set against HSE06's band edges", "program": "VASP 6.6.1, with our DFT code for the band edges and the permittivity, and pydefect 0.10.1 for the correction", "known_error": "Seven anion vacancies' levels were 0.6 eV from measured ones on average; formation energies were 0.5 eV off for Schottky and Frenkel pairs, nearly all in halides, and a like calculation of neutral oxygen vacancies was 0.8 eV off."}, "notes": ["The remaining notes are on the crystal's structure and ground state.", "The gap of an oxide of Zn, Cd, In or tetravalent Sn in r²SCAN is often half the real one."], "caution": "Some of these results are doubtful; see the notes after them.", "values": {"host_band_gap_eV": 2.74, "stable_charges": [2, 1, 0], "further_charges_may_be_stable": true, "transition_levels": [{"charges": "+2/+1", "above_valence_band_eV": 1.97, "below_conduction_band_eV": 0.77}, {"charges": "+1/0", "above_valence_band_eV": 2.0, "below_conduction_band_eV": 0.74}], "formation_energy_with_fermi_level_at_valence_band_top_eV": {"+2": -2.71, "+1": -0.73, "0": 1.27}, "formation_energy_with_fermi_level_in_mid_gap_eV": 0.03, "growth_for_these_energies": {"favours_the_defect": "most", "chemical_potentials_from_elements_at_0_K_eV": {"O": -2.2}, "in_equilibrium_with": ["solid In₂O₃ from the Materials Project", "solid Sb₂O₃ from the Materials Project"]}, "opposite_growth": {"chemical_potentials_from_elements_at_0_K_eV": {"O": -1.1}, "in_equilibrium_with": ["O₂ gas at 1000 K and 1 bar"], "adds_to_formation_energy_eV": 1.1}, "unpaired_electrons": {"+2": 0, "+1": 1, "0": 0}, "capture_of_a_carrier": {"charge_before": 1, "captures": "hole", "zero_phonon_line_eV": 1.97, "relaxation_energy_eV": 1.04, "mean_phonon_energy_meV": 49, "huang_rhys_factor": 21.1, "classical_barrier_to_nonradiative_capture_eV": 0.21, "emission_peak_if_radiative_eV": 0.93, "emission_width_at_300_K_eV": 0.62}}, "structure": {"cell": {"a": 5.754, "b": 4.802, "c": 5.691, "beta": 111.22}, "sites": [["In", "2a", 0, 0, 0], ["Sb", "2d", 0.5, 0, 0.5], ["O", "4e", 0.1712, 0.1714, 0.3686], ["O", "4e", 0.3631, 0.7141, 0.6737]], "relaxed_in": "r²SCAN", "starting_structure": "a calculated one from the Alexandria database"}, "ground_state": {"method": "r²SCAN", "program": "our DFT code", "energy_above_hull_meV_per_atom": 0, "magnetic_order": "none"}, "notes_on_the_results": {"notes": ["Charges from +2 to 0 were calculated, in a supercell of 72 atoms whose images lie 9.6 Å apart. There, at one mean-value k-point, away from Γ, VASP relaxed seven defect structures with PBEsol, and then, with r²SCAN, the best at each charge that the defect held. A relaxation stops, often at its first step in the second functional, once it is predicted to gain under 4 meV more in the first or 8 meV in the second, and that gain is counted. One that runs out of steps may have up to 50 meV left. The size correction (after Kumagai and Oba) uses a static permittivity of 9.8 to 13.0 by axis. Of two sites it is on the one that is lowest at a charge of +2, by 0.10 eV in PBEsol. Its other charges were started only there, and on another site its levels may differ.", "Aligned by the mean electrostatic potential, HSE06's valence-band top lies 0.88 eV below r²SCAN's, and its conduction-band bottom 0.23 eV above r²SCAN's, whose gap is 1.62 eV with the supercell's settings. These values leave out spin–orbit coupling, which hardly changes the ground state's gap. Unless it is said below, a deep level stays put while those edges move, so its depth changes by that edge's shift.", "At a charge of +2, its nearest Sb (at first 1.95 Å away) moves about 0.25 Å outwards, and its 2 nearest In (at first 2.13 Å away) move about 0.2 Å outwards. At a charge of +1, with one unpaired electron and 48% of the atoms' spin on one Sb and two O, its nearest Sb (at first 1.95 Å away) moves about 0.05 Å outwards, and its 2 nearest In (at first 2.13 Å away) move about 0.15 Å outwards. At a charge of 0, its nearest Sb (at first 1.95 Å away) moves about 0.15 Å inwards, and its 2 nearest In (at first 2.13 Å away) move about 0.1 Å outwards.", "At a charge of +1 the defect can capture a hole from the valence-band top, which frees 1.97 eV. The atoms then move, by 3.5 amu^½ Å in mass-weighted distance, and give 1.04 eV to phonons, so the emission peaks at 0.93 eV. Of that relaxation, 0.30 eV is the correction for the cell's size, mostly for the ions' polarisation beyond it. The motion and its forces are only those within the cell. By the forces that set off that motion, the phonons' mean energy is 49 meV, and so the Huang–Rhys factor is 21. That makes the band 0.53 eV wide at half its height in the cold, and 0.62 eV at 300 K. The two states' parabolas cross 0.21 eV up, which is the classical barrier to capture without light. Any error in HSE06's gap passes into these energies. Stiff modes rule the phonons' mean energy, so the Huang–Rhys factor is a lower bound. The hole is taken from its band's edge, though by this method it first traps itself in this crystal, by 0.34 eV, which would lower the zero-phonon line by as much. In our tests in GaN, this method's emission peaks were 0.15 to 0.9 eV too low.", "No run was made at a negative charge, since the search stops where PBEsol shows no level of the defect's own for more electrons, so such a state isn't ruled out. Not every starting structure settled in the search for a distortion that traps an electron at a charge of +2, so a lower state at a charge of +1 may have been missed.", "O₂ is taken as no richer than at 1000 K and 1 bar, and all else is at 0 K. With the Fermi level less than 1.35 eV above the valence-band top its energy is below zero, so it would form until it had pushed the Fermi level back.", "The charge +1 is stable by only 0.01 eV, which is within this method's error, so it may not be stable at all. HSE06 often makes so wide a gap too narrow, by a few tenths of an eV or, in the widest, by over 2 eV, so levels may lie further from one edge or both than is given, and one just inside the true gap may be missed. The edges' error also passes into the formation energies of charged states, and of those with a shallow or localised carrier."]}, "run_times": {"this_property": ["Our DFT code, r²SCAN single point (12 atoms, 64 k-points): 11 s on 4 vCPUs (AMD EPYC).", "Our DFT code, HSE06 single point (12 atoms, 64 k-points): 28 s on 16 vCPUs (AMD EPYC).", "Our DFT code, r²SCAN single point with band energies (12 atoms, 126 k-points, bands at 4 k-points): 13 s on 4 vCPUs (AMD EPYC).", "Our DFT code, r²SCAN DFPT Γ-point phonons, permittivity and Born charges with their ground state (12 atoms, 96 k-points, further k-points of its own for the field's response): 83 s on 16 vCPUs (AMD EPYC).", "pydefect, finite-size charge corrections, 9 runs: 2 to 3 s each on 4 vCPUs, summing to 20 s.", "Its runs, timed or not, include those on the perfect crystal, and any on an element, but not those behind its hull of competing phases."]}}